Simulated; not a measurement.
{"formula": "Y3Al5O12", "space_group": "Ia-3d", "property": "point defect", "of": {"defect": "Al on Y's site"}, "method": {"name": "r²SCAN supercell at one k-point, searched from several starting structures in PBEsol, corrected for its size, and set against HSE06's band edges", "program": "VASP 6.6.1, with our DFT code for the band edges and the permittivity, and pydefect 0.10.1 for the correction", "known_error": "This sort of defect wasn't checked systematically, but donors' levels deeper than 0.1 eV were 0.4 eV from measured ones on average, and anion vacancies' 0.6 eV; formation energies were 0.5 eV off for Schottky and Frenkel pairs, nearly all in halides, and a like calculation of neutral oxygen vacancies was 0.8 eV off."}, "notes": ["The remaining notes are on the crystal's structure and ground state.", "The gap in r²SCAN is typically 20 to 30% too narrow, by our tests."], "caution": "Some of these results are doubtful; see the notes after them.", "structure": {"cell": {"a": 12.01}, "sites": [["Y", "24c", 0.125, 0, 0.25], ["Al", "16a", 0, 0, 0], ["Al", "24d", 0.375, 0, 0.25], ["O", "96h", 0.0307, 0.0504, 0.6489]], "relaxed_in": "r²SCAN", "starting_structure": "a measured one from the Crystallography Open Database"}, "values": {"stable_charges": null, "transition_levels": null, "formation_energy_with_fermi_level_at_valence_band_top_eV": null, "formation_energy_with_fermi_level_in_mid_gap_eV": null}, "ground_state": {"method": "r²SCAN", "program": "our DFT code", "energy_above_hull_meV_per_atom": 0, "magnetic_order": "none"}, "notes_on_the_results": {"notes": ["Charges from +4 to −2 were calculated, in a supercell of 80 atoms whose images lie 10.4 Å apart. There, at one mean-value k-point, away from Γ, VASP relaxed 31 defect structures with PBEsol, and then, with r²SCAN, the best at each charge that the defect held. A relaxation stops, often at its first step in the second functional, once it is predicted to gain under 4 meV more in the first or 8 meV in the second, and that gain is counted. One that runs out of steps may have up to 50 meV left. The size correction (after Kumagai and Oba) uses a static permittivity of 11.1.", "The band edges are HSE06's, by our DFT code, 6.3 eV apart. Aligned by the mean electrostatic potential, HSE06's valence-band top lies 0.84 eV below r²SCAN's, and its conduction-band bottom 0.31 eV above r²SCAN's, whose gap is 5.11 eV with the supercell's settings. Unless it is said below, a deep level stays put while those edges move, so its depth changes by that edge's shift.", "The defect's levels aren't settled, since not every starting structure settled in the search for a distortion that traps a hole there.", "What follows is what came out all the same, and none of it is settled. As the Fermi level rises through the gap, the defect's charge goes from +2 to +1, then 0. (+2/+1) lies 0.10 eV above the valence-band top and 6.16 eV below the conduction-band bottom. (+1/0) lies 1.46 eV above the valence-band top and 4.80 eV below the conduction-band bottom.", "At a charge of 0, it has 8 O at 2.01 to 2.61 Å, where Y had 8 O at 2.31 to 2.44 Å. At a charge of +1, with one unpaired electron and 67% of the atoms' spin on three O, it has 5 O at 1.85 to 2.02 Å, where Y had 8 O at 2.31 to 2.44 Å (of which 3 O are now 2.89 to 3.24 Å away), and lies 0.7 Å off the site. At a charge of +2, it has 6 O at 1.88 to 2.48 Å, where Y had 8 O at 2.31 to 2.44 Å (of which 2 O are now 2.91 Å away), and lies 0.7 Å off the site, and 2 O atoms have moved 0.7 Å off their sites.", "At a charge of −2 it can rearrange, but the best such structure that was found misses being stable by 0.69 eV where it comes nearest: it has 5 O at 2.17 to 2.61 Å, where Y had 8 O at 2.31 to 2.44 Å (of which 3 O are now 2.72 to 2.78 Å away).", "Formation energy, not settled: 2.65 eV with the Fermi level in mid-gap (1.10 eV at the valence-band top and 2.65 eV at the conduction-band bottom), under the conditions of growth that favour the defect most, with chemical potentials, counted from the elements at 0 K, of −6.62 eV for Al and −8.41 eV for Y, in equilibrium with solid Al₂O₃ from the Materials Project. Under the conditions that favour it least, it costs 0.57 eV more.", "At a charge of +1 the defect can capture an electron from the conduction-band bottom, which frees 4.80 eV. Its luminescence isn't settled, since with the atoms held the charge of 0 came out below its relaxed state, so these numbers are only for information. The relaxation is −0.13 eV within the cell, and 0.24 eV with the correction for its size, which would put the emission's peak at 4.55 eV.", "That near the valence-band top, and at so high a charge, (+2/+1) may not lie in the gap at all, given the error of the correction for the cell's size. Not every starting structure settled in the search for a distortion that traps a hole at a charge of 0, so a lower state at a charge of +1 may have been missed.", "These further numbers aren't settled. At a charge of +1 the search for a trapped hole found one that is bound by 1.96 eV, but without the hole that structure relaxes in PBEsol to 0.35 eV below the counted one at 0. The distortion that traps the hole costs 0.87 eV, so that its light would peak at 3.42 eV.", "An electron that might trap itself beside it wasn't sought. Places off the site weren't searched at a charge of 0, and so small an ion may lie lower at one. This Al has no valence electron left to give once the defect's charge is 0, so at +2 the further holes are on the host's atoms, some of which may have formed a new bond. Only the nearest neighbours are listed, so longer bonds may be left out."]}, "run_times": {"this_property": ["Our DFT code, r²SCAN single point (80 atoms, 3×3×3 k-mesh): 9 s on 16 vCPUs (AMD EPYC).", "Our DFT code, HSE06 single point with band energies (80 atoms, 2×2×2 k-mesh, bands at 1 k-point): 2.5 min on 32 vCPUs (AMD EPYC).", "Our DFT code, r²SCAN single point with band energies (80 atoms, 3×3×3 k-mesh, bands at 4 k-points): 14 s on 16 vCPUs (AMD EPYC).", "Our DFT code, r²SCAN DFPT Γ-point phonons, permittivity and Born charges with their ground state (80 atoms, 3×3×3 k-mesh, further k-points of its own for the field's response): 4.8 min on 16 vCPUs (AMD EPYC).", "pydefect, finite-size charge corrections, 43 runs: 2 to 3 s each on 4 vCPUs, summing to 93 s.", "Its runs, timed or not, include those on the perfect crystal, and any on an element, but not those behind its hull of competing phases."]}}